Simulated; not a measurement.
{"material": "Nb₃Te on AlN(000-1)", "family": "contacts to nitride semiconductors", "design": {"semiconductor": "AlN", "face": "(000-1)", "contact": "Nb3Te"}, "name": "Nb₃Te on AlN(000-1)", "semiconductor": "AlN", "semiconductor_face": "(000-1)", "contact": "Nb3Te", "contact_structure": "relaxed from COD 1523365", "contact_space_group": "Pm-3n", "spin": "none, so any magnetic order is left out", "terminating_element": null, "segregated_element": null, "method": "Periodic cells of alternating semiconductor and contact, each with two interfaces and its own orientation of the contact, which takes the strain. The learned potential PET-MAD chose each cell's endings and arrangement. Our DFT code then relaxed all but the semiconductor's middle in r²SCAN (PAW, 480 eV). A barrier joins r²SCAN's Fermi level to the bulk's HSE06 band edges through the electrostatic potential in that middle, with spin–orbit coupling in the valence edge. It is the named face's, and the interface energy is the mean of that face's and the opposite one's. The interface energy is against the bulk semiconductor and the strained contact, whose strain energy is the learned potential's, at the chemical potentials given, which are in the middle of any range that is left free, and against the pure element for any added atoms. That with no reservoir has each cell at the potentials that favour it least, of those that the two crystals allow. A relaxation has settled once its forces are under 0.12 eV/Å and the next step promises under 0.03 eV, or once they are under 0.35 eV/Å and two steps have gained under 0.03 eV.", "check_against_measurements": {"summary": "This method failed its comparison with measurements on such contacts. Against published electron barriers of 13 contacts on GaN and AlN, it was 1.16 eV off (root mean square), though studies of n-type and p-type layers differ by more than that among themselves. Within one study, the difference between two contacts was 1.00 eV off, which is worse than the 0.42 eV of predicting none. AlGaN₂, BN, most compounds and interface energies are unchecked. That comparison came before the search was made to favour stoichiometric faces, and a rerun of most of its cases was still worse than predicting none. The calculated gaps of GaN and AlN are 3.15 and 5.61 eV, against a measured 3.43 (Liu et al., MRS Proceedings) and 6.02 (Physical Review B 82, 075208, 2010). So these values are this method's, and aren't known to be a real contact's.", "properties": {}}, "notes": ["with one cell, the barrier is that of the arrangement found, and another search could give a different one", "on this polar face the barrier is rough, as the potential's slope in the semiconductor's middle is followed in a straight line to the face", "every interface is clean and at 0 K; the search lets the outer 3 to 4 Å of each crystal mix, which for a reactive metal can take up most or all of the contact, as that may be only 11 Å thick", "the search is short and can miss the lowest arrangement, and the barriers have no image lowering or band bending", "the k-mesh is shifted to leave out the zone's centre, so states at a band's very edge aren't sampled; a negative barrier means that the Fermi level lies in the band, and its size is rough", "VASP supplied the band edges' small steps from the k-mesh to the true extrema, and the spin–orbit shift", "in choosing the cells, any more or less N than a stoichiometric face has was priced at whichever end of the semiconductor's range of chemical potentials favours it least", "the search could add or remove outer atoms, so the element that meets the contact needn't be the one that usually ends this face"], "electron_barrier_eV": 2.31, "hole_barrier_eV": 3.3, "hse06_band_gap_eV": 5.61, "interface_energy_J_per_m2": 2.23, "interface_energy_with_no_reservoir_J_per_m2": 2.25, "values_are": "means over the cells", "cells_without_a_result": 0, "barrier_standard_error_eV": 0.27, "barrier_standard_error_is": "from the 0.27 eV by which such a contact's cells usually scatter", "chemical_potentials_against_the_elements_eV": {"Al": -1.63, "N": -1.63, "Nb": -0.15, "Te": -0.46}, "cells": [{"contact_face": "(210)", "contact_strains_percent": [5.5, 2.1], "area_angstrom2": 66.8, "formula": "Al72N72Nb35Te12", "electron_barrier_eV": 2.31, "hole_barrier_eV": 3.3, "interface_energy_J_per_m2": 2.23, "rough_electron_barrier_at_the_opposite_face_eV": 2.19, "k_mesh": [6, 2, 1], "largest_force_eV_per_angstrom": 0.123, "relaxation_settled": true, "thickest_mixed_layer_angstrom": 0.0, "contact_atoms": 47, "contact_atoms_over_3.6_angstrom_from_the_semiconductors": 32, "structure_from_the_learned_potential": {"lattice_angstrom": [[4.659, 2.69, 0.0], [-6.212, 10.759, 0.0], [2.177, -1.662, 36.714]], "species": ["Nb", "Te", "Nb", "Nb", "Te", "Nb", "Nb", "Nb", "Te", "Al", "Al", "Al", "Al", "Al", "Al", "Al", "Al", "N", "N", "N", "N", "N", "N", "N", "N", "Al", "Al", "Al", "Al", "Al", "Al", "Al", "Al", "N", "N", "N", "N", "N", "N", "N", "N", "Al", "Al", "Al", "Al", "Al", "Al", "Al", "Al", "N", "N", "N", "N", "N", "N", "N", "N", "Al", "Al", "Al", "Al", "Al", "Al", "Al", "Al", "N", "N", "N", "N", "N", "N", "N", "N", "Al", "Al", "Al", "Al", "Al", "Al", "Al", "Al", "N", "N", "N", "N", "N", "N", "N", "N", "Al", "Al", "Al", "Al", "Al", "Al", "Al", "Al", "N", "N", "N", "N", "N", "N", "N", "N", "Al", "Al", "Al", "Al", "Al", "Al", "Al", "Al", "N", "N", "N", "N", "N", "N", "N", "N", "Al", "Al", "Al", "Al", "Al", "Al", "Al", "Al", "N", "N", "N", "N", "N", "N", "N", "N", "Al", "Al", "Al", "Al", "Al", "Al", "Al", "Al", "N", "N", "N", "N", "N", "N", "N", "N", "Nb", "Nb", "Nb", "Nb", "Nb", "Nb", "Te", "Te", "Nb", "Nb", "Nb", "Te", "Nb", "Nb", "Nb", "Te", "Nb", "Nb", "Te", "Nb", "Nb", "Nb", "Nb", "Te", "Nb", "Nb", "Te", "Nb", "Nb", "Nb", "Nb", "Te", "Nb", "Nb", "Te", "Nb", "Nb", "Nb"], "cartesian_positions_angstrom": [[4.196, 2.666, -15.031], [1.577, 6.96, -14.046], [-0.785, 11.141, -13.622], [-0.605, 2.945, -13.041], [-2.672, 8.989, -13.072], [1.729, 4.294, -13.012], [-1.316, 6.322, -12.809], [0.248, 8.939, -12.469], [4.042, 2.676, -12.391], [-0.033, 10.817, -10.407], [0.048, 5.301, -10.392], [1.488, 2.763, -10.348], [3.03, 5.362, -10.329], [-1.525, 8.007, -10.329], [-3.02, 5.358, -10.286], [4.617, 2.738, -9.883], [-3.093, 10.772, -9.74], [0.018, 8.986, -9.801], [-3.094, 8.936, -9.714], [1.555, 0.958, -9.64], [1.522, 6.279, -9.672], [-1.488, 6.251, -9.691], [-0.062, 3.556, -9.642], [-1.505, 11.666, -9.572], [3.02, 3.606, -9.558], [0.021, 8.951, -7.816], [1.544, 6.272, -7.766], [-3.089, 8.884, -7.75], [-0.033, 3.594, -7.746], [-1.517, 6.251, -7.77], [1.531, 0.971, -7.674], [3.038, 3.633, -7.677], [-1.492, 11.651, -7.652], [-3.11, 10.738, -7.28], [-1.52, 8.058, -7.214], [-3.098, 5.388, -7.214], [-0.012, 0.017, -7.194], [-4.631, 8.03, -7.168], [0.009, 5.376, -7.161], [3.088, 5.406, -7.131], [1.52, 2.716, -7.112], [-4.642, 8.044, -5.253], [-3.108, 10.744, -5.276], [1.557, 8.069, -5.282], [-1.534, 8.058, -5.278], [3.098, 5.4, -5.241], [0.002, 5.383, -5.259], [-0.009, 0.009, -5.253], [1.538, 2.707, -5.225], [-1.554, 11.648, -4.727], [1.56, 0.888, -4.707], [0.003, 8.957, -4.689], [-3.096, 8.963, -4.711], [1.546, 6.286, -4.682], [-1.557, 6.278, -4.696], [3.107, 3.59, -4.684], [-0.006, 3.594, -4.667], [-1.553, 11.656, -2.781], [1.553, 0.897, -2.781], [0.0, 8.966, -2.781], [-3.106, 8.966, -2.781], [1.553, 6.276, -2.781], [-1.553, 6.276, -2.781], [3.106, 3.586, -2.781], [0.0, 3.586, -2.781], [-4.659, 8.069, -2.193], [-3.106, 10.759, -2.193], [1.553, 8.069, -2.193], [-1.553, 8.069, -2.193], [3.106, 5.38, -2.193], [0.0, 5.38, -2.193], [0.0, 0.0, -2.193], [1.553, 2.69, -2.193], [-4.659, 8.069, -0.294], [-3.106, 10.759, -0.294], [1.553, 8.069, -0.294], [-1.553, 8.069, -0.294], [3.106, 5.38, -0.294], [0.0, 5.38, -0.294], [0.0, 0.0, -0.294], [1.553, 2.69, -0.294], [-1.553, 11.656, 0.294], [1.553, 0.897, 0.294], [0.0, 8.966, 0.294], [-3.106, 8.966, 0.294], [1.553, 6.276, 0.294], [-1.553, 6.276, 0.294], [3.106, 3.586, 0.294], [0.0, 3.586, 0.294], [-1.553, 11.656, 2.193], [1.553, 0.897, 2.193], [0.0, 8.966, 2.193], [-3.106, 8.966, 2.193], [1.553, 6.276, 2.193], [-1.553, 6.276, 2.193], [3.106, 3.586, 2.193], [0.0, 3.586, 2.193], [-4.659, 8.069, 2.781], [-3.106, 10.759, 2.781], [1.553, 8.069, 2.781], [-1.553, 8.069, 2.781], [3.106, 5.38, 2.781], [0.0, 5.38, 2.781], [0.0, 0.0, 2.781], [1.553, 2.69, 2.781], [-4.659, 8.072, 4.663], [-3.108, 10.76, 4.662], [1.557, 8.065, 4.676], [-1.549, 8.066, 4.671], [3.11, 5.381, 4.67], [0.002, 5.376, 4.676], [-0.002, 0.003, 4.67], [1.551, 2.693, 4.679], [-1.558, 11.655, 5.275], [1.552, 0.894, 5.283], [0.003, 8.974, 5.273], [-3.106, 8.968, 5.271], [1.558, 6.266, 5.292], [-1.55, 6.272, 5.289], [3.106, 3.592, 5.288], [-0.004, 3.587, 5.303], [-3.102, 8.977, 7.144], [-1.565, 11.657, 7.147], [0.004, 8.983, 7.148], [-4.66, 11.648, 7.162], [3.102, 3.599, 7.172], [-1.552, 6.267, 7.176], [1.564, 6.254, 7.178], [-0.004, 3.589, 7.198], [-1.544, 8.081, 7.74], [1.559, 2.679, 7.769], [1.528, 8.049, 7.758], [-1.564, 13.439, 7.776], [-4.66, 8.106, 7.777], [-3.104, 10.753, 7.798], [0.007, 5.391, 7.82], [-1.54, 2.682, 7.862], [-1.512, 8.062, 9.586], [1.562, 2.652, 9.628], [4.634, 2.673, 9.63], [1.516, 8.012, 9.616], [-4.67, 8.181, 9.641], [-3.131, 10.748, 9.678], [-0.008, 5.411, 9.709], [-1.467, 2.673, 9.784], [-1.658, 6.268, 10.171], [-4.698, 11.61, 10.231], [-0.008, 9.08, 10.248], [0.092, 3.635, 10.302], [-3.022, 8.936, 10.331], [3.09, 3.522, 10.371], [-1.613, 11.654, 10.384], [1.636, 6.254, 10.419], [-3.165, 7.132, 11.852], [-1.558, 9.791, 11.99], [1.379, 4.039, 12.09], [3.821, 2.292, 12.273], [1.537, 1.123, 12.339], [-2.185, 4.505, 12.43], [-0.387, 7.172, 12.614], [-4.556, 9.079, 13.418], [-0.83, 2.585, 13.891], [-2.506, 10.896, 14.447], [0.641, 5.376, 14.425], [2.133, 2.841, 14.604], [0.187, 8.998, 14.627], [-2.197, 7.652, 14.656], [0.381, 0.431, 15.094], [-2.068, 4.737, 15.575], [-4.569, 9.087, 16.282], [-0.04, 6.613, 16.785], [-1.601, 9.36, 16.871], [2.649, 4.649, 16.825], [0.295, 3.283, 16.836], [-3.149, 11.99, 16.828], [-3.304, 6.906, 17.382], [0.386, 0.493, 17.99], [-2.082, 4.752, 18.542], [2.403, 2.379, 19.164], [0.859, 5.026, 19.144], [-1.068, 11.117, 19.111], [-3.405, 9.777, 19.111], [-0.672, 7.704, 19.15], [-0.86, 2.632, 19.733], [-3.298, 6.877, 20.239], [0.393, 0.533, 20.887], [-1.344, 8.892, 21.398], [-2.814, 11.515, 21.486], [1.377, 6.782, 21.438], [-0.946, 5.41, 21.454], [1.727, 3.472, 21.56]]}, "structure_relaxed_in_r2scan": {"lattice_angstrom": [[4.659, 2.69, 0.0], [-6.212, 10.759, 0.0], [2.198, -1.646, 36.72]], "species": ["Nb", "Te", "Nb", "Nb", "Te", "Nb", "Nb", "Nb", "Te", "Al", "Al", "Al", "Al", "Al", "Al", "Al", "Al", "N", "N", "N", "N", "N", "N", "N", "N", "Al", "Al", "Al", "Al", "Al", "Al", "Al", "Al", "N", "N", "N", "N", "N", "N", "N", "N", "Al", "Al", "Al", "Al", "Al", "Al", "Al", "Al", "N", "N", "N", "N", "N", "N", "N", "N", "Al", "Al", "Al", "Al", "Al", "Al", "Al", "Al", "N", "N", "N", "N", "N", "N", "N", "N", "Al", "Al", "Al", "Al", "Al", "Al", "Al", "Al", "N", "N", "N", "N", "N", "N", "N", "N", "Al", "Al", "Al", "Al", "Al", "Al", "Al", "Al", "N", "N", "N", "N", "N", "N", "N", "N", "Al", "Al", "Al", "Al", "Al", "Al", "Al", "Al", "N", "N", "N", "N", "N", "N", "N", "N", "Al", "Al", "Al", "Al", "Al", "Al", "Al", "Al", "N", "N", "N", "N", "N", "N", "N", "N", "Al", "Al", "Al", "Al", "Al", "Al", "Al", "Al", "N", "N", "N", "N", "N", "N", "N", "N", "Nb", "Nb", "Nb", "Nb", "Nb", "Nb", "Te", "Te", "Nb", "Nb", "Nb", "Te", "Nb", "Nb", "Nb", "Te", "Nb", "Nb", "Te", "Nb", "Nb", "Nb", "Nb", "Te", "Nb", "Nb", "Te", "Nb", "Nb", "Nb", "Nb", "Te", "Nb", "Nb", "Te", "Nb", "Nb", "Nb"], "cartesian_positions_angstrom": [[4.154, 2.631, -15.034], [1.519, 6.962, -14.048], [-0.882, 11.144, -13.629], [-0.69, 2.963, -13.075], [-2.729, 8.923, -13.146], [1.624, 4.284, -13.05], [-1.374, 6.337, -12.866], [0.192, 9.026, -12.557], [3.952, 2.707, -12.401], [-0.031, 10.788, -10.378], [0.016, 5.314, -10.398], [1.494, 2.788, -10.388], [3.039, 5.365, -10.331], [-1.513, 7.974, -10.355], [-3.037, 5.346, -10.36], [4.616, 2.744, -9.946], [-3.074, 10.781, -10.005], [0.015, 8.972, -9.77], [-3.086, 8.958, -9.733], [1.574, 0.94, -9.682], [1.517, 6.276, -9.684], [-1.524, 6.231, -9.666], [-0.055, 3.56, -9.632], [-1.522, 11.672, -9.589], [3.037, 3.609, -9.552], [0.017, 8.952, -7.831], [1.539, 6.273, -7.796], [-3.089, 8.925, -7.79], [-0.028, 3.588, -7.761], [-1.534, 6.249, -7.783], [1.56, 0.949, -7.734], [3.05, 3.623, -7.7], [-1.516, 11.648, -7.695], [-3.105, 10.745, -7.209], [-1.534, 8.063, -7.205], [-3.108, 5.381, -7.191], [0.003, 0.017, -7.185], [-4.633, 8.047, -7.176], [0.005, 5.376, -7.154], [3.084, 5.401, -7.129], [1.527, 2.698, -7.12], [-4.643, 8.053, -5.272], [-3.106, 10.748, -5.278], [1.552, 8.069, -5.287], [-1.542, 8.064, -5.29], [3.097, 5.396, -5.253], [0.001, 5.383, -5.268], [-0.0, 0.008, -5.267], [1.541, 2.697, -5.242], [-1.548, 11.652, -4.704], [1.558, 0.89, -4.684], [-0.0, 8.962, -4.681], [-3.098, 8.962, -4.69], [1.546, 6.284, -4.67], [-1.558, 6.278, -4.686], [3.108, 3.588, -4.678], [-0.004, 3.592, -4.663], [-1.553, 11.656, -2.781], [1.553, 0.897, -2.781], [0.0, 8.966, -2.781], [-3.106, 8.966, -2.781], [1.553, 6.276, -2.781], [-1.553, 6.276, -2.781], [3.106, 3.586, -2.781], [0.0, 3.586, -2.781], [-4.659, 8.069, -2.193], [-3.106, 10.759, -2.193], [1.553, 8.069, -2.193], [-1.553, 8.069, -2.193], [3.106, 5.38, -2.193], [0.0, 5.38, -2.193], [0.0, 0.0, -2.193], [1.553, 2.69, -2.193], [-4.659, 8.069, -0.294], [-3.106, 10.759, -0.294], [1.553, 8.069, -0.294], [-1.553, 8.069, -0.294], [3.106, 5.38, -0.294], [0.0, 5.38, -0.294], [0.0, 0.0, -0.294], [1.553, 2.69, -0.294], [-1.553, 11.656, 0.294], [1.553, 0.897, 0.294], [0.0, 8.966, 0.294], [-3.106, 8.966, 0.294], [1.553, 6.276, 0.294], [-1.553, 6.276, 0.294], [3.106, 3.586, 0.294], [0.0, 3.586, 0.294], [-1.553, 11.656, 2.193], [1.553, 0.897, 2.193], [0.0, 8.966, 2.193], [-3.106, 8.966, 2.193], [1.553, 6.276, 2.193], [-1.553, 6.276, 2.193], [3.106, 3.586, 2.193], [0.0, 3.586, 2.193], [-4.659, 8.069, 2.781], [-3.106, 10.759, 2.781], [1.553, 8.069, 2.781], [-1.553, 8.069, 2.781], [3.106, 5.38, 2.781], [0.0, 5.38, 2.781], [0.0, 0.0, 2.781], [1.553, 2.69, 2.781], [-4.658, 8.073, 4.669], [-3.109, 10.761, 4.67], [1.558, 8.065, 4.687], [-1.549, 8.067, 4.682], [3.105, 5.382, 4.683], [0.002, 5.376, 4.69], [-0.004, 0.004, 4.678], [1.549, 2.694, 4.69], [-1.556, 11.655, 5.258], [1.553, 0.892, 5.268], [0.004, 8.977, 5.257], [-3.107, 8.97, 5.258], [1.556, 6.27, 5.284], [-1.55, 6.276, 5.279], [3.107, 3.59, 5.274], [-0.006, 3.585, 5.29], [-3.099, 8.98, 7.146], [-1.563, 11.658, 7.146], [0.009, 8.985, 7.147], [-4.659, 11.649, 7.165], [3.102, 3.6, 7.177], [-1.551, 6.267, 7.189], [1.561, 6.255, 7.196], [-0.01, 3.584, 7.21], [-1.541, 8.09, 7.708], [1.561, 2.677, 7.738], [1.527, 8.06, 7.734], [-1.561, 13.437, 7.743], [-4.657, 8.105, 7.75], [-3.1, 10.756, 7.763], [0.001, 5.383, 7.788], [-1.545, 2.676, 7.828], [-1.509, 8.069, 9.574], [1.567, 2.646, 9.622], [4.635, 2.673, 9.623], [1.53, 8.017, 9.627], [-4.671, 8.186, 9.636], [-3.128, 10.749, 9.669], [0.001, 5.413, 9.713], [-1.505, 2.672, 9.809], [-1.644, 6.293, 10.122], [-4.693, 11.601, 10.191], [-0.02, 9.094, 10.24], [0.084, 3.617, 10.248], [-3.028, 8.94, 10.27], [3.096, 3.51, 10.322], [-1.608, 11.651, 10.344], [1.604, 6.28, 10.314], [-3.17, 7.141, 11.826], [-1.571, 9.747, 11.951], [1.18, 3.844, 12.129], [3.753, 2.261, 12.234], [1.503, 1.068, 12.322], [-2.168, 4.62, 12.642], [-0.399, 7.122, 12.6], [-4.642, 9.06, 13.407], [-0.878, 2.546, 13.893], [-2.581, 10.868, 14.466], [0.601, 5.335, 14.441], [2.105, 2.773, 14.617], [0.166, 8.962, 14.609], [-2.224, 7.579, 14.635], [0.337, 0.388, 15.101], [-2.106, 4.686, 15.611], [-4.594, 9.029, 16.25], [-0.083, 6.579, 16.767], [-1.635, 9.319, 16.861], [2.608, 4.597, 16.828], [0.25, 3.243, 16.822], [-3.176, 11.935, 16.837], [-3.33, 6.868, 17.382], [0.361, 0.446, 17.983], [-2.125, 4.719, 18.546], [2.366, 2.34, 19.171], [0.825, 4.985, 19.125], [-1.108, 11.078, 19.104], [-3.45, 9.743, 19.1], [-0.715, 7.674, 19.133], [-0.895, 2.591, 19.71], [-3.349, 6.852, 20.219], [0.374, 0.503, 20.855], [-1.4, 8.865, 21.378], [-2.853, 11.502, 21.492], [1.351, 6.758, 21.406], [-0.999, 5.394, 21.394], [1.711, 3.45, 21.523]]}}], "run_times": ["structure search with the learned potential PET-MAD (191 atoms): 789 s on 16 vCPUs (AMD EPYC).", "r²SCAN relaxation in our DFT code (191 atoms): 525 s on 16 vCPUs (AMD EPYC).", "r²SCAN single point in our DFT code (191 atoms): 686 s on 16 vCPUs (AMD EPYC)."]}